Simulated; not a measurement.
{"material": "amorphous Hf₄₄Al₃₀Ta₂₆ oxide", "family": "amorphous high-κ oxides", "design": {"base": "Hf", "second": "Al", "second_percent": 30, "third": "Ta", "third_percent": 26, "fourth": null, "fourth_percent": 0, "nitrogen": 0}, "nominal_atomic_percent": {"Al": 10.07, "Hf": 14.77, "O": 66.44, "Ta": 8.72}, "method": "One cell of this glass, which learned potentials quenched from the melt and DFT then relaxed. One cell's values scatter about the glass's. Springs kept the hot anions from pairing. So fast a quench leaves more disorder than a real glass has, and the composition may really crystallise or unmix. VASP then calculated the cells in r²SCAN+rVV10 at one k-point, without spin. A cell counts as relaxed if no force is over 0.15 eV/Å. A learned potential proposes how the ions follow a strain or a field, and directions in which it slides are pinned. That can leave one cell's modulus a fifth too high. The moduli are Voigt's averages, an upper bound. Neighbours are counted within 1.32 times the cation's usual distance to its three nearest anions, and their means are over the cations. The mean bond length averages each kind of bond's median. The formation energy is from the elements' crystals and molecules, whose runs had their own cutoff and k-meshes, with no correction. The electrons' responses are plain r²SCAN's. The spectrum is of independent electrons on a finer mesh, with the empty bands raised by HSE06's shift. Tauc's line is fitted where α is 30,000 to 200,000 per cm, and no gap is given where it ends well below the cells' lowest transitions. The index is at 633 nm, from ε∞ in a finite field, with that spectrum's dispersion.", "check_against_measurements": {"summary": "Against measurements on dense films and bulk glasses of oxides and oxynitrides, this method's mean error, and its root-mean-square error in a change, were: density 1% low and 5% (45 cases); Young's modulus 18% low and 21% (29 cases); index 1% high and 3% (34 cases); dielectric constant κ 3% low and 37% (76 cases); Tauc gap 13% low and 23% (31 cases, and 1 with no value). Over amorphous materials of all sorts, they were 1% high and 2% for 50 bond lengths, and 1% high and 13% for 53 coordination numbers. No formation energy or thermal conductivity was compared.", "properties": {"density": {"bar": "met", "least_change_taken_as_resolved": "12%"}, "Young's modulus": {"bar": "missed, with an error in a change of 21% (23% among films), against a bar of 11% and 64% for predicting no change", "least_change_taken_as_resolved": "26%"}, "refractive index": {"bar": "missed, with an error in a change of 4.1% among films, against a bar of 3.5% and 19% for predicting no change", "least_change_taken_as_resolved": "7%"}, "dielectric constant κ": {"bar": "missed, with an error in a change of 37% (45% among films), against a bar of 15% and 90% for predicting no change", "least_change_taken_as_resolved": "57%"}, "Tauc gap": {"bar": "missed, with an error in a change of 23%, against a bar of 9% and 39% for predicting no change", "least_change_taken_as_resolved": "26%"}, "mean bond length": {"bar": "missed, with an error in a change of 2.7% among films, against a bar of 2% and 22% for predicting no change", "least_change_taken_as_resolved": "4%"}, "mean coordination number": {"bar": "missed, with an error in a change of 13% (15% among films), against a bar of 10% and 69% for predicting no change", "least_change_taken_as_resolved": "17%"}}}, "atoms_in_the_cell": {"Al": 11, "Hf": 15, "O": 69, "Ta": 9}, "density_g_per_cm3": 7.378, "mean_coordination": 5.514, "mean_bond_length_angstrom": 1.985, "formation_energy_ev_per_atom": -3.362, "failures": ["It gave no elastic constants. They came out unstable, which this method's noise can cause."], "structure_from_the_learned_potential": {"cubic_cell_side_angstrom": 10.927, "positions_angstrom": {"Al": [[2.028, 7.656, 8.205], [3.635, 0.39, 4.104], [0.055, 2.646, 8.403], [10.658, 5.496, 9.586], [3.433, 7.356, 3.483], [7.768, 8.071, 5.676], [6.058, 1.335, 5.2], [8.69, 2.627, 5.954], [2.384, 7.09, 10.744], [8.629, 5.276, 4.283], [6.482, 8.703, 3.23]], "Hf": [[9.854, 3.062, 0.222], [0.539, 5.487, 2.857], [9.617, 10.259, 4.548], [4.352, 9.687, 8.891], [3.815, 3.783, 4.097], [1.774, 1.115, 1.901], [6.464, 3.615, 10.489], [5.47, 3.731, 7.289], [3.299, 3.948, 1.071], [10.27, 9.005, 7.764], [10.252, 10.652, 10.783], [3.459, 2.002, 9.34], [7.86, 1.289, 8.455], [4.252, 9.595, 1.157], [9.011, 6.95, 1.106]], "O": [[2.476, 9.356, 7.663], [9.482, 2.259, 7.505], [0.251, 9.392, 3.66], [9.43, 5.767, 8.345], [6.124, 7.87, 4.898], [8.067, 10.661, 0.33], [6.595, 4.932, 8.834], [0.556, 4.149, 7.341], [4.823, 7.887, 2.469], [7.457, 7.635, 7.478], [2.596, 4.428, 5.509], [8.446, 6.389, 5.617], [10.692, 1.452, 1.207], [3.793, 10.875, 10.589], [4.47, 3.42, 10.446], [6.198, 1.838, 0.722], [3.145, 5.752, 0.538], [9.0, 9.246, 6.215], [8.008, 9.135, 4.059], [1.149, 6.579, 9.544], [5.084, 10.9, 4.897], [8.27, 7.832, 10.285], [6.062, 2.315, 8.702], [4.873, 4.089, 2.275], [5.579, 8.918, 10.584], [3.681, 3.408, 7.997], [8.206, 2.762, 9.952], [3.468, 8.209, 4.977], [0.241, 5.592, 4.847], [3.807, 0.522, 7.973], [3.4, 1.956, 3.196], [6.621, 5.224, 0.808], [10.27, 1.425, 9.727], [7.654, 4.031, 6.571], [1.738, 7.206, 3.172], [6.348, 10.548, 8.755], [3.254, 7.984, 9.503], [8.444, 2.539, 1.738], [2.563, 8.373, 1.05], [0.253, 9.456, 9.485], [10.637, 3.756, 2.123], [6.979, 5.11, 3.662], [0.714, 1.586, 3.506], [7.318, 1.429, 6.441], [1.566, 1.651, 8.277], [9.923, 8.844, 1.25], [0.244, 3.812, 9.772], [0.207, 10.468, 6.713], [6.043, 10.175, 2.195], [9.515, 5.287, 0.05], [0.32, 6.826, 1.247], [4.333, 5.865, 3.882], [9.007, 0.357, 2.802], [6.749, 1.66, 3.623], [9.541, 1.304, 4.986], [5.083, 2.842, 5.462], [2.33, 2.276, 0.322], [1.024, 10.329, 1.058], [3.092, 10.462, 2.633], [2.441, 0.558, 5.381], [9.193, 3.594, 4.451], [9.442, 6.071, 2.932], [7.211, 7.395, 2.145], [2.894, 6.545, 7.066], [8.814, 10.256, 8.859], [5.011, 8.484, 7.43], [5.528, 5.642, 6.574], [0.504, 7.427, 7.192], [2.214, 4.294, 2.792]], "Ta": [[5.908, 5.867, 2.442], [9.88, 2.163, 3.158], [0.783, 8.636, 2.02], [4.642, 7.3, 6.13], [7.789, 5.774, 7.526], [7.352, 9.426, 10.007], [1.986, 0.156, 7.077], [1.317, 5.467, 6.357], [7.188, 0.948, 1.985]]}}, "structure_relaxed_by_dft": {"cubic_cell_side_angstrom": 10.87, "positions_angstrom": {"Al": [[1.917, 7.673, 8.184], [3.582, 0.364, 4.086], [0.054, 2.616, 8.361], [10.618, 5.436, 9.575], [3.424, 7.328, 3.467], [7.735, 8.116, 5.64], [5.996, 1.375, 5.163], [8.665, 2.639, 5.932], [2.371, 7.033, 10.701], [8.6, 5.304, 4.282], [6.504, 8.635, 3.212]], "Hf": [[9.819, 2.993, 0.223], [0.542, 5.458, 2.847], [9.615, 10.231, 4.53], [4.289, 9.648, 8.813], [3.763, 3.763, 4.08], [1.747, 1.085, 1.867], [6.442, 3.563, 10.456], [5.404, 3.784, 7.276], [3.301, 3.91, 1.051], [9.933, 8.799, 7.732], [10.206, 10.52, 10.667], [3.409, 1.987, 9.259], [7.757, 1.27, 8.371], [4.257, 9.538, 1.15], [8.98, 6.911, 1.089]], "O": [[2.511, 9.276, 7.556], [9.425, 2.225, 7.485], [0.324, 9.387, 3.641], [9.395, 5.657, 8.33], [6.098, 7.908, 4.909], [8.01, 10.538, 0.35], [6.562, 4.929, 8.818], [0.525, 4.095, 7.289], [4.833, 7.813, 2.457], [7.763, 7.736, 7.56], [2.582, 4.471, 5.484], [8.397, 6.426, 5.617], [10.606, 1.379, 1.244], [3.792, 10.818, 10.524], [4.458, 3.385, 10.375], [6.14, 1.776, 0.685], [3.209, 5.725, 0.526], [8.781, 9.45, 6.194], [8.085, 8.987, 3.977], [1.145, 6.517, 9.493], [5.026, 0.003, 4.912], [8.362, 7.814, 10.182], [5.995, 2.334, 8.619], [4.856, 4.056, 2.283], [5.549, 8.824, 10.521], [3.617, 3.455, 7.964], [8.167, 2.685, 9.88], [3.47, 8.244, 4.928], [0.178, 5.535, 4.832], [3.742, 0.517, 7.9], [3.37, 1.926, 3.167], [6.612, 5.174, 0.799], [10.315, 1.395, 9.711], [7.659, 4.052, 6.563], [1.728, 7.157, 3.191], [6.304, 10.513, 8.709], [3.177, 7.993, 9.466], [8.387, 2.521, 1.703], [2.609, 8.286, 1.084], [0.206, 9.277, 9.328], [10.589, 3.728, 2.102], [6.949, 5.156, 3.67], [0.714, 1.578, 3.495], [7.266, 1.469, 6.375], [1.535, 1.621, 8.192], [9.909, 8.795, 1.256], [0.281, 3.771, 9.732], [0.151, 10.237, 6.661], [6.015, 10.104, 2.22], [9.467, 5.22, 0.075], [0.374, 6.772, 1.211], [4.305, 5.838, 3.895], [8.937, 0.354, 2.823], [6.669, 1.674, 3.581], [9.511, 1.325, 4.984], [5.048, 2.884, 5.455], [2.303, 2.253, 0.305], [1.074, 10.244, 0.943], [3.052, 10.374, 2.614], [2.356, 0.528, 5.324], [9.123, 3.609, 4.428], [9.409, 6.071, 2.912], [7.186, 7.363, 2.068], [2.863, 6.57, 7.042], [8.772, 10.258, 8.843], [5.115, 8.403, 7.458], [5.594, 5.715, 6.583], [0.425, 7.341, 7.141], [2.196, 4.261, 2.755]], "Ta": [[5.863, 5.846, 2.413], [9.831, 2.169, 3.155], [0.825, 8.602, 2.015], [4.573, 7.303, 6.132], [7.762, 5.762, 7.516], [7.297, 9.339, 9.927], [1.871, 0.098, 7.005], [1.253, 5.464, 6.349], [7.153, 0.925, 1.967]]}}, "run_times": ["melt and quench on the learned potential PET-MAD-S 1.6 (with VASP's single points, to correct its pressure), 6 runs (96 to 104 atoms): 3,065 to 10,351 s each on 4 vCPUs (AMD EPYC, Intel Xeon).", "r²SCAN+rVV10 relaxation in VASP, 6 runs (96 to 104 atoms): 312 to 740 s each on 16 vCPUs (AMD EPYC, Intel Xeon).", "r²SCAN response to a field in VASP, 4 runs (96 to 104 atoms): 1,265 to 1,952 s each on 16 vCPUs (AMD EPYC).", "r²SCAN+rVV10 force constants in VASP, 4 runs (96 to 104 atoms): 544 to 1,479 s each on 16 vCPUs (AMD EPYC).", "r²SCAN+rVV10 elastic constants in VASP, 5 runs (96 to 104 atoms): 825 to 1,589 s each on 16 vCPUs (AMD EPYC, Intel Xeon).", "HSE06 levels in VASP, 4 runs (96 to 104 atoms): 156 to 226 s each on 16 vCPUs (AMD EPYC, Intel Xeon).", "r²SCAN optical spectrum in VASP, 4 runs (96 to 104 atoms): 437 to 869 s each on 16 vCPUs (AMD EPYC).", "r²SCAN+rVV10 elastic constants in VASP, with no result: 1,904 s on 16 vCPUs (AMD EPYC)."]}